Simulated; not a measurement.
{"material": "amorphous Si₀.₇Ta₀.₃O₂.₁₅ on AlGaAs₂", "family": "amorphous insulators on silicon, germanium and other cubic channels", "design": {"channel": "AlGaAs2", "host": "Si", "guest": "Ta", "share": 0.3, "nitrogen": 0}, "what": "one periodic stack of amorphous Si₀.₇Ta₀.₃O₂.₁₅ and AlGaAs₂(001), with two interfaces", "formula": "Al24Ga24Ta14As40O111Si32", "method": "A stack is periodic, with two abrupt interfaces on AlGaAs₂(001), and has no native oxide, interlayer, hydrogen or fixed charge. Both of the channel's faces end in Al and Ga. The insulator has just enough extra anions to take the electrons of the faces' cut bonds. The channel is an unstrained, ordered cell of eight atoms, and not a random alloy. The insulator was melted and quenched between the faces by the learned potential PET-MAD, with every mass set to 25 u, under restraints that keep the channel whole, its back bonds free of anions, the anions apart and the film unpolarised. Then r²SCAN relaxed it for up to about eight steps at one k-point, with the channel's inner planes held, and lined up the two sides by the potentials at their atoms. The insulator's edges are medians over 6 cells of the glass alone, which PET-MAD quenched and r²SCAN relaxed. They are from PBE0 with 1/ε∞ of exact exchange, in one snapshot of PET-MAD's zero-point and 300 K vibrations. The channel's edges are HSE06's at r²SCAN's lattice, with the valence edge raised as spin–orbit coupling raises r²SCAN's. The code is our DFT code, but for the channel's lattice and spin–orbit shift and the glass's ε∞, which are VASP's.", "check_against_measurements": {"summary": "This method failed its check, against internal photoemission from one group on 12 channels and photoemission from seven groups on silicon. Between channels, a change in the insulator's conduction edge over the channel's valence edge was 0.68 eV off (root mean square), where 0.5 was allowed and predicting no change gives 0.70. A change of insulator was 0.69 eV off for electrons, against 0.64, and 0.87 for holes, against 0.92. Without silica, both were about twice as far off as predicting no change. Against internal photoemission, the conduction edges of insulators other than silica lay 0.5 eV too low on silicon, on average, and 0.5 eV too high on germanium. Barriers for holes were 0.7 eV too high on average, and Al₂O₃'s and HfO₂'s on silicon 0.9 to 2.3 eV too high. Nine of the alloy channels weren't compared, SiGe among them. The channel's gap, which the barrier for electrons subtracts, is unchecked, as are the density, the permittivity and the bonds.", "properties": {}}, "caveats": ["The potential feels no long-range field, and it sets where the ions near the interface end up, and so the interface's dipole. Melting eight pairs again in r²SCAN moved their mean barriers by up to 0.7 eV, and the standard errors leave that out.", "A stack has a gap if r²SCAN gives it over 0.3 eV at its one k-point. The others are averaged in, and the mean is unsound if they are the majority.", "By our own rule, a cell is partly crystallised if its cations' strongest Bragg peak is over half a perfect crystal's. Glassy ones have 0.15 to 0.4 of it, and some lie between.", "The hybrid's gaps of these glasses can miss those of real films by about 2 eV either way. Silica's is 9.9 eV against a measured 8.9 (Afanas'ev and Stesmans, 2000)."], "this_stack": {"electron_barrier_ev": 0.996, "hole_barrier_ev": 5.309, "r2scan_gap_at_one_k_point_ev": 0.879}, "mean_of_all_stacks": {"electron_barrier_ev": 0.99, "hole_barrier_ev": 5.31, "percent_with_a_gap": 90.0}, "partly_crystallised": false, "strongest_bragg_peak_of_the_cations": 0.202, "mean_atom_of_the_channel_faces": {"bonds_to_insulator_anions": 1.75, "bonds_to_insulator_cations": 0.0, "bonds_along_the_face": 0.0, "share_with_under_four_bonds": 0.312}, "largest_force_left_ev_angstrom": 0.076, "quench_ps": 13.8, "structure_from_learned_potential": {"lattice_angstrom": [[11.347, 0.0, 0.0], [0.0, 11.347, 0.0], [0.0, 0.0, 33.958]], "sites_fractional": [["Al", 0.0428, 0.0123, 0.421], ["Ga", 0.2319, 0.2357, 0.4122], ["Al", 0.9735, 0.4918, 0.4234], ["Ga", 0.2677, 0.7888, 0.4017], ["Al", 0.4579, 0.9902, 0.4209], ["Ga", 0.789, 0.2872, 0.4073], ["Al", 0.5319, 0.5262, 0.4302], ["Ga", 0.7232, 0.7433, 0.4185], ["As", 0.118, 0.3863, 0.3782], ["As", 0.3723, 0.124, 0.3723], ["As", 0.1137, 0.8828, 0.3675], ["As", 0.3823, 0.6211, 0.3806], ["As", 0.6181, 0.3824, 0.3788], ["As", 0.8789, 0.112, 0.3799], ["As", 0.6056, 0.8782, 0.3783], ["As", 0.8696, 0.6299, 0.378], ["Al", 0.0007, 0.2492, 0.3365], ["Ga", 0.2533, 0.0036, 0.3305], ["Al", 0.9908, 0.7414, 0.333], ["Ga", 0.248, 0.501, 0.3363], ["Al", 0.5025, 0.2513, 0.3349], ["Ga", 0.7428, 0.9979, 0.3371], ["Al", 0.4993, 0.7484, 0.3347], ["Ga", 0.7499, 0.503, 0.3356], ["As", 0.1246, 0.125, 0.2924], ["As", 0.3754, 0.375, 0.2924], ["As", 0.1246, 0.625, 0.2924], ["As", 0.3754, 0.875, 0.2924], ["As", 0.6246, 0.125, 0.2924], ["As", 0.8754, 0.375, 0.2924], ["As", 0.6246, 0.625, 0.2924], ["As", 0.8754, 0.875, 0.2924], ["Al", 0.0, 0.0, 0.2506], ["Ga", 0.25, 0.25, 0.2506], ["Al", 0.0, 0.5, 0.2506], ["Ga", 0.25, 0.75, 0.2506], ["Al", 0.5, 0.0, 0.2506], ["Ga", 0.75, 0.25, 0.2506], ["Al", 0.5, 0.5, 0.2506], ["Ga", 0.75, 0.75, 0.2506], ["As", 0.1246, 0.375, 0.2088], ["As", 0.3754, 0.125, 0.2088], ["As", 0.1246, 0.875, 0.2088], ["As", 0.3754, 0.625, 0.2088], ["As", 0.6246, 0.375, 0.2088], ["As", 0.8754, 0.125, 0.2088], ["As", 0.6246, 0.875, 0.2088], ["As", 0.8754, 0.625, 0.2088], ["Al", 0.0, 0.25, 0.1671], ["Ga", 0.25, 0.0, 0.1671], ["Al", 0.0, 0.75, 0.1671], ["Ga", 0.25, 0.5, 0.1671], ["Al", 0.5, 0.25, 0.1671], ["Ga", 0.75, 0.0, 0.1671], ["Al", 0.5, 0.75, 0.1671], ["Ga", 0.75, 0.5, 0.1671], ["As", 0.1246, 0.125, 0.1253], ["As", 0.3754, 0.375, 0.1253], ["As", 0.1246, 0.625, 0.1253], ["As", 0.3754, 0.875, 0.1253], ["As", 0.6246, 0.125, 0.1253], ["As", 0.8754, 0.375, 0.1253], ["As", 0.6246, 0.625, 0.1253], ["As", 0.8754, 0.875, 0.1253], ["Al", 0.001, 0.9984, 0.0829], ["Ga", 0.25, 0.2559, 0.0831], ["Al", 0.0061, 0.5001, 0.0844], ["Ga", 0.2398, 0.7651, 0.0828], ["Al", 0.4933, 0.0026, 0.0823], ["Ga", 0.7419, 0.2551, 0.0838], ["Al", 0.4995, 0.5019, 0.0826], ["Ga", 0.747, 0.7528, 0.0842], ["As", 0.1363, 0.3875, 0.0417], ["As", 0.3766, 0.1367, 0.0391], ["As", 0.1122, 0.8769, 0.0379], ["As", 0.3783, 0.6422, 0.0481], ["As", 0.6113, 0.3687, 0.0359], ["As", 0.8763, 0.1359, 0.0443], ["As", 0.6195, 0.872, 0.0404], ["As", 0.8852, 0.6362, 0.0455], ["Al", 0.0066, 0.2606, 0.0033], ["Ga", 0.1998, 0.0541, 0.0078], ["Al", 0.0089, 0.6942, 0.9864], ["Ga", 0.2551, 0.5369, 0.0023], ["Al", 0.5103, 0.2179, 0.9858], ["Ga", 0.7164, 0.0394, 0.0123], ["Al", 0.4853, 0.7524, 0.9984], ["Ga", 0.7889, 0.4703, 0.0167], ["O", 0.944, 0.1213, 0.6277], ["Si", 0.8406, 0.0642, 0.5251], ["O", 0.4359, 0.2846, 0.667], ["O", 0.5523, 0.452, 0.9246], ["Si", 0.1624, 0.7122, 0.7281], ["O", 0.1696, 0.4537, 0.7964], ["O", 0.2006, 0.4834, 0.8729], ["O", 0.1301, 0.8918, 0.569], ["O", 0.832, 0.9224, 0.529], ["Si", 0.5969, 0.1165, 0.4925], ["O", 0.6467, 0.6436, 0.5932], ["O", 0.9884, 0.8205, 0.9568], ["O", 0.2297, 0.2683, 0.9037], ["O", 0.8613, 0.4316, 0.9081], ["Si", 0.6055, 0.7516, 0.5627], ["O", 0.0786, 0.8021, 0.8411], ["O", 0.8237, 0.1155, 0.8513], ["Ta", 0.3392, 0.9186, 0.9233], ["O", 0.5438, 0.0355, 0.4587], ["O", 0.256, 0.8335, 0.508], ["O", 0.7412, 0.1123, 0.4941], ["O", 0.4376, 0.6425, 0.9026], ["O", 0.6822, 0.2951, 0.8875], ["Si", 0.5297, 0.4292, 0.8166], ["O", 0.4312, 0.8636, 0.8808], ["O", 0.9369, 0.976, 0.7906], ["O", 0.2138, 0.0602, 0.4987], ["O", 0.5431, 0.6378, 0.9712], ["O", 0.9968, 0.5606, 0.8285], ["Si", 0.9445, 0.4594, 0.946], ["Si", 0.4741, 0.3065, 0.6212], ["O", 0.8034, 0.3007, 0.6302], ["O", 0.558, 0.6407, 0.7503], ["O", 0.646, 0.9493, 0.7788], ["O", 0.5971, 0.8808, 0.5836], ["O", 0.2643, 0.7198, 0.5797], ["Si", 0.3316, 0.0811, 0.8303], ["Ta", 0.6644, 0.664, 0.711], ["Ta", 0.6269, 0.9903, 0.6869], ["O", 0.8884, 0.1811, 0.9162], ["O", 0.2937, 0.2119, 0.8136], ["O", 0.0917, 0.909, 0.4567], ["O", 0.3553, 0.3165, 0.5226], ["O", 0.0974, 0.274, 0.5126], ["O", 0.3647, 0.0956, 0.8781], ["Ta", 0.8441, 0.2978, 0.8768], ["O", 0.0629, 0.2621, 0.7799], ["Si", 0.9082, 0.0893, 0.6725], ["O", 0.827, 0.6317, 0.7195], ["Ta", 0.1803, 0.9879, 0.6938], ["Si", 0.9419, 0.5454, 0.7143], ["O", 0.5359, 0.9943, 0.6435], ["O", 0.5284, 0.1865, 0.6029], ["O", 0.8127, 0.1379, 0.5662], ["Si", 0.5801, 0.3948, 0.8827], ["Si", 0.0011, 0.6074, 0.5053], ["O", 0.4402, 0.2418, 0.9406], ["Si", 0.1985, 0.0019, 0.5896], ["O", 0.7679, 0.9669, 0.9118], ["O", 0.1672, 0.9897, 0.7521], ["O", 0.2976, 0.0697, 0.9462], ["O", 0.4442, 0.0402, 0.8042], ["O", 0.9692, 0.3064, 0.5772], ["O", 0.3429, 0.2595, 0.4495], ["Si", 0.8692, 0.0552, 0.8946], ["O", 0.0744, 0.4089, 0.9351], ["Si", 0.5667, 0.5613, 0.6222], ["Si", 0.0511, 0.3711, 0.5446], ["O", 0.9438, 0.4675, 0.7547], ["O", 0.8774, 0.3813, 0.4363], ["O", 0.917, 0.4514, 0.679], ["O", 0.3022, 0.1071, 0.6975], ["O", 0.8911, 0.6946, 0.5108], ["O", 0.619, 0.4932, 0.849], ["Si", 0.1848, 0.7793, 0.5455], ["O", 0.2171, 0.9953, 0.8276], ["O", 0.5487, 0.0641, 0.5347], ["O", 0.2838, 0.6535, 0.7435], ["O", 0.9016, 0.3723, 0.9835], ["O", 0.1442, 0.117, 0.5678], ["O", 0.4265, 0.8325, 0.7731], ["Si", 0.4667, 0.5583, 0.9409], ["O", 0.7379, 0.1614, 0.7748], ["O", 0.1196, 0.1364, 0.4293], ["Ta", 0.0223, 0.8203, 0.9039], ["O", 0.3517, 0.5002, 0.9603], ["O", 0.0324, 0.3296, 0.8626], ["Ta", 0.2169, 0.3103, 0.7777], ["Si", 0.4259, 0.3221, 0.4805], ["O", 0.7509, 0.8993, 0.841], ["Si", 0.3095, 0.3959, 0.5584], ["Si", 0.8808, 0.2179, 0.5989], ["Si", 0.8316, 0.3348, 0.676], ["O", 0.6817, 0.7547, 0.5238], ["O", 0.4724, 0.7218, 0.5499], ["O", 0.4231, 0.4986, 0.7961], ["O", 0.5505, 0.25, 0.4875], ["Si", 0.8015, 0.8028, 0.5035], ["O", 0.6091, 0.3695, 0.7827], ["O", 0.4338, 0.6131, 0.6187], ["O", 0.4744, 0.2312, 0.7398], ["O", 0.0979, 0.7739, 0.7661], ["O", 0.3532, 0.3381, 0.5993], ["O", 0.8444, 0.3484, 0.8227], ["O", 0.2768, 0.6793, 0.8232], ["Si", 0.2188, 0.9335, 0.4761], ["O", 0.021, 0.0284, 0.6938], ["O", 0.5012, 0.9881, 0.7252], ["O", 0.1707, 0.4174, 0.5648], ["O", 0.0336, 0.5779, 0.4604], ["O", 0.479, 0.3398, 0.8525], ["O", 0.1929, 0.8686, 0.9143], ["O", 0.0978, 0.1539, 0.9852], ["O", 0.7216, 0.3668, 0.7065], ["O", 0.3235, 0.9132, 0.4401], ["Si", 0.5049, 0.739, 0.8754], ["Si", 0.7503, 0.8446, 0.8852], ["O", 0.7908, 0.8324, 0.4577], ["Si", 0.3743, 0.2289, 0.7052], ["O", 0.8673, 0.7669, 0.8894], ["O", 0.3449, 0.9983, 0.5828], ["O", 0.3665, 0.5237, 0.5514], ["Si", 0.1376, 0.3722, 0.8936], ["O", 0.4008, 0.8453, 0.9669], ["O", 0.7973, 0.0002, 0.6755], ["O", 0.4624, 0.4531, 0.4673], ["Ta", 0.4047, 0.6685, 0.7854], ["O", 0.1862, 0.9975, 0.6371], ["O", 0.6247, 0.1221, 0.9807], ["O", 0.6575, 0.8198, 0.6991], ["O", 0.6138, 0.5823, 0.6672], ["O", 0.1473, 0.6422, 0.9889], ["O", 0.989, 0.9838, 0.8881], ["O", 0.9224, 0.5895, 0.9599], ["O", 0.104, 0.676, 0.5292], ["O", 0.0642, 0.6189, 0.7105], ["Ta", 0.7807, 0.0198, 0.8038], ["Ta", 0.5067, 0.0252, 0.586], ["O", 0.976, 0.0868, 0.5114], ["O", 0.9785, 0.4811, 0.5273], ["O", 0.8898, 0.216, 0.6951], ["Si", 0.3815, 0.644, 0.575], ["Si", 0.1088, 0.1338, 0.5208], ["O", 0.646, 0.1507, 0.6985], ["Ta", 0.1398, 0.6253, 0.8487], ["Ta", 0.6426, 0.2595, 0.7415], ["Si", 0.5021, 0.9513, 0.7712], ["O", 0.5647, 0.4187, 0.6172], ["O", 0.1901, 0.8202, 0.6971], ["O", 0.6273, 0.6348, 0.44], ["O", 0.2716, 0.3143, 0.7255], ["Si", 0.3338, 0.1824, 0.9171], ["O", 0.0949, 0.6666, 0.8996], ["O", 0.5085, 0.704, 0.8301], ["Ta", 0.9878, 0.4109, 0.8038], ["Ta", 0.0967, 0.9141, 0.7966], ["O", 0.6334, 0.7712, 0.8944]]}, "structure_after_r2scan": {"lattice_angstrom": [[11.347, 0.0, 0.0], [0.0, 11.347, 0.0], [0.0, 0.0, 33.958]], "sites_fractional": [["Al", 0.0459, 0.0087, 0.4198], ["Ga", 0.2347, 0.2305, 0.4127], ["Al", 0.9739, 0.488, 0.4227], ["Ga", 0.2687, 0.7829, 0.4013], ["Al", 0.4598, 0.9868, 0.4215], ["Ga", 0.7877, 0.2832, 0.4064], ["Al", 0.531, 0.5204, 0.4284], ["Ga", 0.7232, 0.7372, 0.4172], ["As", 0.1215, 0.3833, 0.3792], ["As", 0.3743, 0.1208, 0.3727], ["As", 0.117, 0.8798, 0.3672], ["As", 0.3826, 0.6184, 0.3801], ["As", 0.6187, 0.3793, 0.3779], ["As", 0.8796, 0.1096, 0.3799], ["As", 0.6068, 0.8767, 0.3786], ["As", 0.871, 0.6276, 0.3778], ["Al", 0.0015, 0.249, 0.3368], ["Ga", 0.2541, 0.0031, 0.3304], ["Al", 0.991, 0.7409, 0.3327], ["Ga", 0.2471, 0.4995, 0.3359], ["Al", 0.5015, 0.2497, 0.3345], ["Ga", 0.7431, 0.9974, 0.3368], ["Al", 0.4991, 0.7487, 0.3346], ["Ga", 0.75, 0.5021, 0.3352], ["As", 0.1246, 0.125, 0.2924], ["As", 0.3754, 0.375, 0.2924], ["As", 0.1246, 0.625, 0.2924], ["As", 0.3754, 0.875, 0.2924], ["As", 0.6246, 0.125, 0.2924], ["As", 0.8754, 0.375, 0.2924], ["As", 0.6246, 0.625, 0.2924], ["As", 0.8754, 0.875, 0.2924], ["Al", 0.0, 0.0, 0.2506], ["Ga", 0.25, 0.25, 0.2506], ["Al", 0.0, 0.5, 0.2506], ["Ga", 0.25, 0.75, 0.2506], ["Al", 0.5, 0.0, 0.2506], ["Ga", 0.75, 0.25, 0.2506], ["Al", 0.5, 0.5, 0.2506], ["Ga", 0.75, 0.75, 0.2506], ["As", 0.1246, 0.375, 0.2088], ["As", 0.3754, 0.125, 0.2088], ["As", 0.1246, 0.875, 0.2088], ["As", 0.3754, 0.625, 0.2088], ["As", 0.6246, 0.375, 0.2088], ["As", 0.8754, 0.125, 0.2088], ["As", 0.6246, 0.875, 0.2088], ["As", 0.8754, 0.625, 0.2088], ["Al", 0.0, 0.25, 0.1671], ["Ga", 0.25, 0.0, 0.1671], ["Al", 0.0, 0.75, 0.1671], ["Ga", 0.25, 0.5, 0.1671], ["Al", 0.5, 0.25, 0.1671], ["Ga", 0.75, 0.0, 0.1671], ["Al", 0.5, 0.75, 0.1671], ["Ga", 0.75, 0.5, 0.1671], ["As", 0.1246, 0.125, 0.1253], ["As", 0.3754, 0.375, 0.1253], ["As", 0.1246, 0.625, 0.1253], ["As", 0.3754, 0.875, 0.1253], ["As", 0.6246, 0.125, 0.1253], ["As", 0.8754, 0.375, 0.1253], ["As", 0.6246, 0.625, 0.1253], ["As", 0.8754, 0.875, 0.1253], ["Al", 0.0029, 0.9953, 0.0832], ["Ga", 0.2532, 0.2525, 0.0833], ["Al", 0.0079, 0.498, 0.0841], ["Ga", 0.2424, 0.7608, 0.0831], ["Al", 0.4957, 0.9998, 0.082], ["Ga", 0.7445, 0.2522, 0.084], ["Al", 0.5021, 0.4989, 0.0824], ["Ga", 0.75, 0.7499, 0.0844], ["As", 0.1395, 0.3839, 0.0413], ["As", 0.3778, 0.1313, 0.0381], ["As", 0.1114, 0.8691, 0.0373], ["As", 0.3801, 0.6373, 0.0468], ["As", 0.6131, 0.3618, 0.0352], ["As", 0.8785, 0.1315, 0.0444], ["As", 0.6221, 0.8666, 0.0398], ["As", 0.8868, 0.6325, 0.0437], ["Al", 0.0117, 0.2526, 0.0042], ["Ga", 0.2, 0.0457, 0.0086], ["Al", 0.0166, 0.6869, 0.9863], ["Ga", 0.2596, 0.5289, 0.001], ["Al", 0.5158, 0.2087, 0.9859], ["Ga", 0.721, 0.0329, 0.012], ["Al", 0.4922, 0.7431, 0.9978], ["Ga", 0.79, 0.464, 0.0163], ["O", 0.9492, 0.1079, 0.6293], ["Si", 0.8417, 0.05, 0.5269], ["O", 0.439, 0.2843, 0.6685], ["O", 0.5631, 0.44, 0.9245], ["Si", 0.1708, 0.6999, 0.7262], ["O", 0.1741, 0.4746, 0.7965], ["O", 0.214, 0.4649, 0.8711], ["O", 0.1347, 0.8862, 0.5697], ["O", 0.8302, 0.9083, 0.5292], ["Si", 0.601, 0.1119, 0.4931], ["O", 0.6444, 0.6331, 0.5905], ["O", 0.9991, 0.8101, 0.9541], ["O", 0.237, 0.2524, 0.9029], ["O", 0.873, 0.4178, 0.908], ["Si", 0.6018, 0.7424, 0.5608], ["O", 0.0957, 0.784, 0.8382], ["O", 0.8288, 0.0941, 0.8484], ["Ta", 0.3514, 0.9064, 0.9206], ["O", 0.5477, 0.0307, 0.4594], ["O", 0.2531, 0.8231, 0.5076], ["O", 0.7451, 0.104, 0.4961], ["O", 0.4477, 0.6249, 0.9006], ["O", 0.6959, 0.2852, 0.8857], ["Si", 0.5304, 0.4038, 0.8173], ["O", 0.447, 0.848, 0.8785], ["O", 0.9496, 0.9605, 0.7876], ["O", 0.215, 0.0503, 0.4996], ["O", 0.5504, 0.6291, 0.9699], ["O", 0.9981, 0.5455, 0.8299], ["Si", 0.9546, 0.4506, 0.9463], ["Si", 0.4775, 0.2979, 0.6224], ["O", 0.8076, 0.2856, 0.6315], ["O", 0.5615, 0.6096, 0.7499], ["O", 0.6508, 0.9349, 0.778], ["O", 0.5999, 0.8713, 0.5821], ["O", 0.2587, 0.707, 0.5797], ["Si", 0.339, 0.0753, 0.8293], ["Ta", 0.6715, 0.6458, 0.7116], ["Ta", 0.637, 0.9757, 0.6885], ["O", 0.8977, 0.1588, 0.9131], ["O", 0.3168, 0.2094, 0.8127], ["O", 0.0922, 0.9048, 0.456], ["O", 0.3578, 0.3103, 0.5222], ["O", 0.097, 0.2628, 0.5129], ["O", 0.3751, 0.0831, 0.8767], ["Ta", 0.8595, 0.2846, 0.8768], ["O", 0.1073, 0.2728, 0.7839], ["Si", 0.9181, 0.0772, 0.6747], ["O", 0.8338, 0.6137, 0.719], ["Ta", 0.192, 0.9775, 0.6943], ["Si", 0.9515, 0.53, 0.7143], ["O", 0.5549, 0.977, 0.6436], ["O", 0.5335, 0.1755, 0.6066], ["O", 0.8126, 0.1197, 0.569], ["Si", 0.5894, 0.38, 0.8832], ["Si", 0.9961, 0.5979, 0.5061], ["O", 0.4484, 0.2297, 0.9394], ["Si", 0.2062, 0.9943, 0.59], ["O", 0.7773, 0.9435, 0.9075], ["O", 0.1864, 0.9676, 0.7516], ["O", 0.3048, 0.0548, 0.9441], ["O", 0.4476, 0.0241, 0.8031], ["O", 0.9689, 0.2915, 0.5772], ["O", 0.349, 0.2448, 0.4501], ["Si", 0.8782, 0.0334, 0.8912], ["O", 0.0851, 0.4004, 0.935], ["Si", 0.5679, 0.5541, 0.6212], ["Si", 0.0522, 0.3591, 0.5453], ["O", 0.9548, 0.4508, 0.7541], ["O", 0.8761, 0.3786, 0.4348], ["O", 0.9263, 0.4373, 0.6785], ["O", 0.3043, 0.1072, 0.6985], ["O", 0.88, 0.6774, 0.5116], ["O", 0.6165, 0.4781, 0.8476], ["Si", 0.1822, 0.7715, 0.5455], ["O", 0.2213, 0.9938, 0.8264], ["O", 0.5512, 0.0616, 0.5356], ["O", 0.2942, 0.64, 0.7408], ["O", 0.9086, 0.3653, 0.9833], ["O", 0.1532, 0.1111, 0.569], ["O", 0.4364, 0.8151, 0.7714], ["Si", 0.4752, 0.546, 0.9407], ["O", 0.7473, 0.1426, 0.7727], ["O", 0.1208, 0.1331, 0.4298], ["Ta", 0.0372, 0.8007, 0.9023], ["O", 0.359, 0.4889, 0.9591], ["O", 0.0417, 0.3163, 0.8637], ["Ta", 0.2619, 0.338, 0.7827], ["Si", 0.4297, 0.3148, 0.4801], ["O", 0.7689, 0.8731, 0.8366], ["Si", 0.312, 0.3841, 0.559], ["Si", 0.8838, 0.2024, 0.6001], ["Si", 0.8395, 0.3221, 0.6767], ["O", 0.6724, 0.7477, 0.5209], ["O", 0.466, 0.7159, 0.5506], ["O", 0.4117, 0.4572, 0.7956], ["O", 0.5562, 0.2459, 0.4883], ["Si", 0.7976, 0.7905, 0.5027], ["O", 0.6144, 0.3505, 0.7835], ["O", 0.435, 0.6076, 0.6197], ["O", 0.4843, 0.2159, 0.74], ["O", 0.1074, 0.7593, 0.7646], ["O", 0.3573, 0.3235, 0.5993], ["O", 0.8605, 0.3273, 0.8217], ["O", 0.2897, 0.664, 0.8205], ["Si", 0.2191, 0.9255, 0.4757], ["O", 0.034, 0.0201, 0.6953], ["O", 0.5044, 0.9754, 0.7245], ["O", 0.1726, 0.402, 0.5659], ["O", 0.0306, 0.5709, 0.4613], ["O", 0.4885, 0.3169, 0.8544], ["O", 0.2069, 0.8516, 0.9104], ["O", 0.1021, 0.1472, 0.9842], ["O", 0.7289, 0.3553, 0.7067], ["O", 0.3252, 0.9091, 0.4406], ["Si", 0.5151, 0.7208, 0.8738], ["Si", 0.7657, 0.8199, 0.8814], ["O", 0.793, 0.8231, 0.4572], ["Si", 0.3806, 0.2253, 0.7069], ["O", 0.8831, 0.7442, 0.8864], ["O", 0.3523, 0.9877, 0.5833], ["O", 0.368, 0.5131, 0.5536], ["Si", 0.1481, 0.3598, 0.8943], ["O", 0.4111, 0.8336, 0.9641], ["O", 0.8092, 0.9861, 0.6799], ["O", 0.4616, 0.4455, 0.4656], ["Ta", 0.4144, 0.6542, 0.783], ["O", 0.1961, 0.9893, 0.6376], ["O", 0.63, 0.113, 0.9791], ["O", 0.663, 0.8031, 0.7025], ["O", 0.6231, 0.5774, 0.6652], ["O", 0.1561, 0.6359, 0.985], ["O", 0.9977, 0.9624, 0.8832], ["O", 0.9334, 0.5823, 0.958], ["O", 0.0936, 0.6741, 0.5301], ["O", 0.0722, 0.6056, 0.7091], ["Ta", 0.793, 0.0002, 0.802], ["Ta", 0.5136, 0.0167, 0.5863], ["O", 0.9786, 0.0732, 0.5156], ["O", 0.9818, 0.4709, 0.5286], ["O", 0.8977, 0.2045, 0.6966], ["Si", 0.3786, 0.6354, 0.5761], ["Si", 0.1115, 0.1235, 0.5221], ["O", 0.6515, 0.1388, 0.6974], ["Ta", 0.1498, 0.605, 0.8449], ["Ta", 0.6526, 0.2442, 0.7414], ["Si", 0.5081, 0.9382, 0.7706], ["O", 0.566, 0.4114, 0.617], ["O", 0.1982, 0.8072, 0.695], ["O", 0.6287, 0.6271, 0.4384], ["O", 0.2901, 0.3204, 0.7289], ["Si", 0.3426, 0.1684, 0.9166], ["O", 0.1061, 0.6472, 0.8963], ["O", 0.5149, 0.6808, 0.828], ["Ta", 0.003, 0.3965, 0.8035], ["Ta", 0.1079, 0.8998, 0.7962], ["O", 0.6485, 0.746, 0.8892]]}, "definitions": "The barrier for holes is the channel's valence edge less the insulator's, and that for electrons is the insulator's conduction edge less the channel's. By our own rule, the glass's valence edge passes over one filled level for every 20 anions, which in oxides usually puts it 0.2 to 0.7 eV under the highest, and with nitrogen can put it further. Its conduction edge passes over up to as many empty levels that are spread over fewer than ten atoms.", "run_times": ["r²SCAN and HSE06 on the channel's crystal in our DFT code (8 atoms): 41 s on 16 vCPUs (AMD EPYC).", "melt, quench and vibrations of the glass with PET-MAD, 6 runs (107 atoms): 2,480 to 3,565 s each on 4 vCPUs (AMD EPYC).", "r²SCAN relaxation of the glass in our DFT code, 6 runs (107 atoms): 156 to 542 s each on 16 vCPUs (Intel Xeon).", "levels of the glass in our DFT code, once with HSE06 and twice with dielectric-dependent PBE0, 6 runs (107 atoms): 221 to 719 s each on 16 vCPUs (AMD EPYC, Intel Xeon).", "melt and quench of the insulator on the channel with PET-MAD, 10 runs (245 atoms): 529 to 1,305 s each on 16 vCPUs (AMD EPYC, Intel Xeon).", "r²SCAN relaxation of the stack in our DFT code, 10 runs (245 atoms): 223 to 1,096 s each on 16 vCPUs (AMD EPYC, Intel Xeon)."]}